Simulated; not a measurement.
{"formula": "CoSbS3", "space_group": "Pnma", "property": "point defect", "of": {"defect": "Co on Sb's site"}, "method": {"name": "HSE06 supercell at one k-point, with the atoms held where r²SCAN left them after a search in PBEsol, and corrected for its size", "program": "VASP 6.6.1, with our DFT code for the band gap and the permittivities, and pydefect 0.10.1 for the correction"}, "notes": ["Charges from +2 to −4 were calculated, in a supercell of 80 atoms whose images lie 11.1 Å apart. There, at one mean-value k-point, away from Γ, VASP relaxed 39 defect structures with PBEsol, and then, with r²SCAN, the best at each charge that the defect held. A relaxation stops, often at its first step in the second functional, once it is predicted to gain under 4 meV more in the first or 8 meV in the second, and that gain is counted. One that runs out of steps may have up to 50 meV left. The size correction (after Kumagai and Oba) uses a static permittivity of 19 to 62 by axis.", "Where Co has a partly filled d or f shell, its levels are less sure, since its structures and spins come from semilocal functionals, and a hybrid too can misplace such a shell.", "An electron that might trap itself beside it wasn't sought. Only the nearest neighbours are listed, so longer bonds may be left out.", "HSE06 may make the gap of a non-magnetic compound of Co far too wide, as it does pyrite's by over 1 eV, so levels may lie nearer one edge or both than is given."], "caution": "The crystal's structure or ground state is in some doubt; see the notes after the results.", "structure": {"cell": {"a": 8.502, "b": 3.537, "c": 12.551}, "sites": [["Co", "4c", 0.1565, 0.25, 0.0463], ["Sb", "4c", 0.0191, 0.25, 0.6653], ["S", "4c", 0.1831, 0.25, 0.4925], ["S", "4c", 0.2813, 0.25, 0.2067], ["S", "4c", 0.4991, 0.25, 0.5969]], "relaxed_in": "r²SCAN", "starting_structure": "a calculated one from the Alexandria database"}, "values": {"host_band_gap_eV": 1.05, "stable_charges": [0, -1, -2], "transition_levels": [{"charges": "0/-1", "above_valence_band_eV": 0.05, "below_conduction_band_eV": 1.01}, {"charges": "-1/-2", "above_valence_band_eV": 0.75, "below_conduction_band_eV": 0.3}]}, "ground_state": {"method": "r²SCAN", "program": "our DFT code", "energy_above_hull_meV_per_atom": 36, "magnetic_order": "none"}, "notes_on_the_results": {"notes": ["VASP then ran HSE06 on four of the defect's structures and on the perfect cell, with the atoms held. Those are the states that were stable in r²SCAN or might become so, with any other spin that lay lowest in PBEsol but that neither of the two could hold, and the hybrid hasn't tested any other charge. The valence-band top is the perfect cell's highest level, moved by r²SCAN's step from its k-point to the true top, and the gap of 1.1 eV is HSE06's by our DFT code. These values leave out spin–orbit coupling, which hardly changes the ground state's gap.", "As the Fermi level rises through the gap, the defect's charge goes from 0 to −1, then −2. (0/−1) lies 0.05 eV above the valence-band top and 1.01 eV below the conduction-band bottom. (−1/−2) lies 0.75 eV above the valence-band top and 0.30 eV below the conduction-band bottom. No positive state was found to be stable in the gap.", "Counting from the valence-band top, the study from r²SCAN's energies, in the same gap, has (0/−1) at 0.50 eV; (−1/−2) at 0.72 eV.", "At a charge of 0, it has 5 S at 2.15 to 2.36 Å, where Sb had 4 S at 2.51 to 2.99 Å (of which 1 S is now 3.83 Å away), and lies 0.8 Å off the site. At a charge of −1, with one unpaired electron and 83% of the atoms' spin on one Co, it has 4 S at 2.18 to 2.34 Å, where Sb had 4 S at 2.51 to 2.99 Å, and lies 0.9 Å off the site. At a charge of −2, with two unpaired electrons and 82% of the atoms' spin on one Co, it has 4 S at 2.23 to 2.58 Å, where Sb had 4 S at 2.51 to 2.99 Å, and lies 0.9 Å off the site.", "These further numbers aren't settled. A state at a charge of −4 isn't counted, since a carrier is held only weakly or loosely, and a distortion that wasn't calculated might trap it. If it is counted, then by HSE06's own states, at 0, −1, −2 and −4, the uncounted state at a charge of −4 misses being stable by 0.35 eV. The energy of so spread an electron depends on the cell. At its one k-point, the perfect crystal's lowest empty level lies 0.26 eV above the conduction-band bottom, and the electron gains up to 0.09 eV by exchange with itself.", "The remaining notes are on the crystal's structure and ground state.", "In r²SCAN, a gap as narrow as this crystal's is often half the real one, or less."], "on_the_method": {"known_error": "This sort of defect wasn't checked systematically, but donors' levels deeper than 0.1 eV were 0.3 eV from measured ones on average, and anion vacancies' 0.5 eV."}}, "run_times": {"this_property": ["Our DFT code, r²SCAN single point (20 atoms, 32 k-points): 16 s on 4 vCPUs (Intel Xeon).", "Our DFT code, r²SCAN single point (20 atoms, 165 k-points): 17 s on 16 vCPUs (Intel Xeon).", "Our DFT code, HSE06 single point with band energies (20 atoms, 48 k-points, bands at 5 k-points): 94 s on 32 vCPUs (AMD EPYC).", "Our DFT code, r²SCAN single point with band energies (20 atoms, 64 k-points, bands at 4 k-points): 33 s on 4 vCPUs (Intel Xeon).", "Our DFT code, r²SCAN DFPT Γ-point phonons, permittivity and Born charges with their ground state (20 atoms, 60 k-points, further k-points of its own for the field's response): 5.7 min on 16 vCPUs (Intel Xeon).", "Our DFT code, r²SCAN DFPT Γ-point phonons with their ground state (20 atoms, 240 k-points): 4.7 min on 16 vCPUs (Intel Xeon).", "pydefect, finite-size charge corrections, 43 runs: 2 to 4 s each on 4 vCPUs, summing to 1.8 min.", "Its runs, timed or not, include those on the perfect crystal, and the semilocal search for the defect's structures."]}}